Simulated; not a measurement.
{"molecule": "Fe(CO)3(NH3)", "what": "The cross section and rate for the ionisation of amminetricarbonyliron by electrons, with its polarisability, in the gas", "formula": "C3H3FeNO3", "ligands": {"CO": "carbonyl", "NH3": "ammine"}, "about": "Each species is calculated as one molecule in vacuum, in its lowest form found. Molecules are chosen to fill series, and some have never been made.", "series": ["The ions of M(CO)3(NH3), in the gas", "The ions of Fe(CO)3L (L neutral), in the gas"], "method": {"structure": "The lowest form found of the neutral, a triplet, from starts that the learned potential OrbMol-v2 proposed. It was relaxed in ωB97X-D3(BJ), in PySCF.", "cross_section": "The binary-encounter-Bethe (BEB) model of Kim and Rudd (Phys. Rev. A 50, 3954), a formula with no fitted constant, on the binding and kinetic energies of Hartree–Fock orbitals from PySCF 2.15.1. Those are in def2-TZVP. The level with the largest share (90%) of the orbital that ωB97X-D3(BJ)'s ion lacks is moved to ωB97M-V's vertical ionisation energy, as is any that lies above that, and the others keep Hartree–Fock's energies, which are often too deep. The rates depend strongly on those levels, so they're rougher than the peak. It's the total over all the ions that a collision gives, but leaves out excitation followed by autoionisation. Orbitals of like energies are listed together. Atoms beyond Ne have that basis uncontracted, and SBKJC core potentials, after Huo and Kim (Chem. Phys. Lett. 319, 576). Ionisation from those cores is left out.", "on_G₀W₀'s_levels": "The same sum, on ωB97X-D3(BJ)'s orbitals in that basis, with their binding energies from PySCF's G₀W₀ (density-fitted, by analytic continuation), and with no level moved. Each estimates a band of the photoelectron spectrum, without spin–orbit coupling, though beyond about 20 eV a real band often breaks up into satellites. Levels that DFT puts deeper than 40 eV only keep DFT's energies, and are marked so. A level's make-up is Löwdin's, in the free atoms' orbitals. Each spin has levels of its own, which only roughly stand for the ion's multiplets.", "dipole_and_polarisability": "ωB97M-V without its VV10 term, in PySCF, with all electrons in x2c-TZVPPall and diffuse functions. The polarisability is the electronic part alone, from the dipole in small static fields."}, "checks_against_measurements": ["On 1 measured peak cross section of a transition metal's compound, BEB on Hartree–Fock's levels is off by 0.30 Å² (2.0%), but that is too few to judge. BEB on G₀W₀'s levels is off by 9.7%.", "The rates, and the cross sections away from the peak, aren't checked.", "On 23 measured first photoelectron bands of transition metals' compounds (mostly closed shells), G₀W₀ is off by a mean of 0.25 eV (2.6%) and at most 0.7 eV, which passes the limit of 5% that was set beforehand. Their deeper levels aren't checked.", "On 16 measured polarisabilities (of hydrides, halides, three metallocenes and OsO4), ωB97M-V is off by a mean of 0.31 Å³ (3.6%), which passes the limit of 6% that was set beforehand, as do its trends. It had no case like this one, so this counts as unchecked."], "doubts": ["Some of these results are doubtful; see the notes after them."], "vertical_ionisation_energy_eV": {"ωB97M-V": 6.86, "PBE0-D3(BJ)": 7.07, "r²SCAN-D4": 7.5, "B2GP-PLYP-D3(BJ)": 6.83, "CCSD(T)": 7.12}, "Hartree–Fock_orbitals_[binding_eV,kinetic_eV,electrons]": [[6.7, 59.3, 1, "moved to the ionisation energy"], [7.0, 68.5, 2], [12.6, 96.1, 2], [14.3, 87.2, 1], [15.2, 64.9, 2], [15.4, 52.3, 3], [15.9, 46.2, 2], [16.1, 55.7, 2], [16.8, 54.6, 4], [17.3, 53.0, 2], [17.8, 49.1, 1], [18.2, 178.0, 2], [18.3, 52.6, 1], [19.1, 158.3, 1], [19.2, 114.0, 2], [20.1, 36.4, 2], [20.2, 44.1, 2], [21.0, 60.7, 1], [21.0, 69.0, 2], [21.0, 106.6, 2], [22.0, 55.9, 1], [34.2, 49.5, 2], [39.7, 77.3, 6], [68.7, 102.2, 3], [81.5, 106.1, 3], [110.2, 55.8, 1], [121.0, 57.1, 1], [308.1, 436.1, 6], [425.9, 601.8, 2], [560.6, 794.4, 6]], "BEB_cross_section_Å²": {"8 eV": 0.285, "10 eV": 0.846, "12 eV": 1.33, "15 eV": 2.01, "20 eV": 3.91, "30 eV": 8.09, "50 eV": 12.2, "70 eV": 13.7, "100 eV": 14.1, "200 eV": 12.2, "500 eV": 7.77, "1000 eV": 4.88}, "its_peak": {"eV": 94, "Å²": 14.1}, "BEB_rate_coefficient_for_Maxwellian_electrons_m³_per_s": {"kT = 2 eV": {"value": 8.6e-16, "with_the_methods'_highest_and_lowest_ionisation_energies": [6e-16, 8.7e-16]}, "kT = 3 eV": {"value": 4.1e-15, "with_the_methods'_highest_and_lowest_ionisation_energies": [3.2e-15, 4.1e-15]}, "kT = 5 eV": {"value": 1.9e-14, "with_the_methods'_highest_and_lowest_ionisation_energies": [1.6e-14, 1.9e-14]}, "kT = 10 eV": {"value": 8.6e-14, "with_the_methods'_highest_and_lowest_ionisation_energies": [8e-14, 8.6e-14]}}, "on_G₀W₀'s_levels": {"G₀W₀_levels_[binding_eV,kinetic_eV,electrons,make-up]": [[6.8, 109.1, 1, "55% Fe 3d"], [7.0, 134.6, 2, "74% Fe 3d"], [7.4, 136.6, 2, "58% Fe 3d"], [8.0, 140.2, 1, "67% Fe 3d"], [8.4, 161.9, 2, "86% Fe 3d"], [13.6, 49.8, 1, "79% N 2p"], [13.6, 59.7, 2, "35% C 2s, 25% C 2p"], [13.7, 55.5, 1, "74% N 2p"], [13.9, 80.6, 2, "28% Fe 3d, 28% O 2p"], [14.8, 54.6, 8, "65% O 2p, 28% C 2p"], [15.1, 53.5, 4, "61% O 2p, 33% C 2p"], [15.5, 51.6, 2, "41% O 2p, 26% C 2p"], [18.0, 68.1, 4, "50% O 2p"], [18.4, 40.7, 4, "60% N 2p, 28% H 1s"], [18.4, 59.2, 2, "34% O 2p, 29% C 2s"], [29.6, 50.3, 2, "61% N 2s, 35% H 1s"], [33.8, 78.5, 6, "58% O 2s"], [60.7, 102.7, 3, "99% Fe 3p", "DFT's"], [63.7, 103.9, 3, "99% Fe 3p", "DFT's"], [96.1, 55.8, 1, "96% Fe 3s", "DFT's"], [98.9, 56.2, 1, "96% Fe 3s", "DFT's"], [282.0, 435.4, 6, "99% C 1s", "DFT's"], [394.0, 601.4, 2, "100% N 1s", "DFT's"], [524.3, 793.7, 6, "100% O 1s", "DFT's"]], "BEB_cross_section_Å²": {"8 eV": 0.223, "10 eV": 0.897, "12 eV": 1.54, "15 eV": 2.53, "20 eV": 5.59, "30 eV": 10.6, "50 eV": 15.5, "70 eV": 17.1, "100 eV": 17.5, "200 eV": 15.2, "500 eV": 9.68, "1000 eV": 6.08}, "its_peak": {"eV": 93, "Å²": 17.5}, "BEB_rate_coefficient_for_Maxwellian_electrons_m³_per_s": {"kT = 2 eV": 9.4e-16, "kT = 3 eV": 4.9e-15, "kT = 5 eV": 2.4e-14, "kT = 10 eV": 1.1e-13}, "agreement": "Its first level, at 6.77 eV, is 1% below ωB97M-V's vertical ionisation energy. Its peak is 24% above that on Hartree–Fock's levels, and its rate at kT = 3 eV is 20% above theirs."}, "in_ωB97M-V": {"dipole_moment_D": 6.76, "mean_polarisability_Å³": 13.7}, "atoms_in_ωB97X-D3(BJ)_Å": "Fe 0.000 0.000 0.000; C -0.321 0.292 -1.783; O -0.485 0.512 -2.894; C -0.073 1.749 0.552; O -0.085 2.852 0.856; C 1.827 -0.150 -0.099; O 2.966 -0.199 -0.189; N -1.107 -1.461 1.027; H -0.972 -2.379 0.617; H -2.100 -1.254 1.000; H -0.829 -1.514 2.002", "notes_on_the_results": {"doubts": ["In the reference determinant of CCSD(T), Fe(CO)3(NH3) is a mixture of spins (⟨S²⟩ is 2.49, against 2.00 for a pure triplet), which makes CCSD(T) and B2GP-PLYP-D3(BJ) less sure."]}, "run_times": ["ωB97X-D3(BJ) relaxations of a neutral species, with its vibrations, and its single points in four functionals and with spin–orbit coupling, and its ions at that structure, its Hartree–Fock orbitals and its dipole in small fields, in PySCF (11 atoms): 1,755 s on 8 vCPUs (AMD EPYC).", "ωB97X-D3(BJ) single points of a neutral and its cation, with the neutral's Hartree–Fock orbitals and G0W0 levels, in PySCF (11 atoms): 219 s on 8 vCPUs (AMD EPYC)."]}